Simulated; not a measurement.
{"formula": "BaF2", "space_group": "Fm-3m", "property": "point defect", "of": {"defect": "S on F's site"}, "method": {"name": "HSE06 supercell at one k-point, with the atoms held where r²SCAN left them after a search in PBEsol, and corrected for its size", "program": "VASP 6.6.1, with our DFT code for the band gap and the permittivities, and pydefect 0.10.1 for the correction", "known_error": "Only two deep acceptors' levels were checked, which were 0.06 and 0.13 eV deeper than measured."}, "notes": ["The remaining notes are on the crystal's structure and ground state.", "The gap of a halide in r²SCAN is typically 25 to 35% too narrow, by our tests."], "caution": "Some of these results are doubtful; see the notes after them.", "values": {"host_band_gap_eV": 8.77, "stable_charges": [3, 2, 1, 0, -1], "further_charges_may_be_stable": true, "transition_levels": [{"charges": "+3/+2", "above_valence_band_eV": 2.55, "below_conduction_band_eV": 6.21}, {"charges": "+2/+1", "above_valence_band_eV": 2.74, "below_conduction_band_eV": 6.03}, {"charges": "+1/0", "above_valence_band_eV": 3.66, "below_conduction_band_eV": 5.11}, {"charges": "0/-1", "above_valence_band_eV": 4.67, "below_conduction_band_eV": 4.09}]}, "structure": {"cell": {"a": 6.194}, "sites": [["Ba", "4a", 0, 0, 0], ["F", "8c", 0.25, 0.25, 0.25]], "relaxed_in": "r²SCAN", "starting_structure": "a measured one from the Crystallography Open Database"}, "ground_state": {"method": "r²SCAN", "program": "our DFT code", "energy_above_hull_meV_per_atom": 0, "magnetic_order": "none"}, "notes_on_the_results": {"notes": ["Charges from +3 to −1 were calculated, in a supercell of 48 atoms whose images lie 10.7 Å apart. There, at one mean-value k-point, away from Γ, VASP relaxed 16 defect structures with PBEsol, and then, with r²SCAN, the best at each charge that the defect held. A relaxation stops, often at its first step in the second functional, once it is predicted to gain under 4 meV more in the first or 8 meV in the second, and that gain is counted. One that runs out of steps may have up to 50 meV left. The size correction (after Kumagai and Oba) uses a static permittivity of 7.7.", "VASP then ran HSE06 on five of the defect's structures and on the perfect cell, with the atoms held. Those are the states that were stable in r²SCAN or might become so, and the hybrid hasn't tested any other charge. The valence-band top is the perfect cell's highest level, moved by r²SCAN's step from its k-point to the true top, and the gap of 8.8 eV is HSE06's by our DFT code.", "As the Fermi level rises through the gap, the defect's charge goes from +3 to +2, then +1, then 0, then −1. (+3/+2) lies 2.55 eV above the valence-band top and 6.21 eV below the conduction-band bottom. (+2/+1) lies 2.74 eV above the valence-band top and 6.03 eV below the conduction-band bottom. (+1/0) lies 3.66 eV above the valence-band top and 5.11 eV below the conduction-band bottom. (0/−1) lies 4.67 eV above the valence-band top and 4.09 eV below the conduction-band bottom.", "Counting from the valence-band top, the study from r²SCAN's energies, in the same gap, has (+3/+2) at 2.32 eV; (+2/+1) at 2.86 eV; (+1/0) at 3.51 eV; (0/−1) at 4.73 eV.", "At a charge of −1, it has 4 Ba at 2.83 Å and 6 F at 3.24 Å, where F had 4 Ba at 2.68 Å and 6 F at 3.10 Å. At a charge of 0, with one unpaired electron and 84% of the atoms' spin on one S, it has 4 Ba at 2.94 Å and 6 F at 2.99 to 3.17 Å, where F had 4 Ba at 2.68 Å and 6 F at 3.10 Å. At a charge of +1, it has 3 F at 1.77 to 2.88 Å, where F had 4 Ba at 2.68 Å and 6 F at 3.10 Å (of which 4 Ba are now 2.94 to 4.66 Å away and 3 F are now 4.26 to 4.64 Å away), and lies 2.0 Å off the site. At a charge of +2, with one unpaired electron and 74% of the atoms' spin on one S, it has 4 F at 1.82 to 2.71 Å, where F had 4 Ba at 2.68 Å and 6 F at 3.10 Å (of which 4 Ba are now 3.19 to 5.16 Å away and 3 F are now 4.75 to 4.91 Å away), and lies 2.4 Å off the site, and one F atom has moved 1.1 Å towards the defect's site. At a charge of +3, it has 4 F at 1.83 to 1.96 Å and 1 Ba at 2.86 Å, where F had 4 Ba at 2.68 Å and 6 F at 3.10 Å (of which 3 Ba are now 3.58 to 4.78 Å away and 3 F are now 4.32 to 4.75 Å away), and lies 2.2 Å off the site, and one F atom has moved 2.1 Å towards the defect's site.", "No charge more positive than +3 was calculated, though it may reach one, so a level may be missing. At a charge of +1, +2 and +3 it has moved so far that it is really an interstitial beside a vacancy. Only the nearest neighbours are listed, so longer bonds may be left out.", "The charge +2 is stable by only 0.10 eV, which is within this method's error, so it may not be stable at all. HSE06 often makes so wide a gap too narrow, by a few tenths of an eV or, in the widest, by over 2 eV, so levels may lie further from one edge or both than is given, and one just inside the true gap may be missed."]}, "run_times": {"this_property": ["Our DFT code, r²SCAN single point (3 atoms, 6×6×6 k-mesh): 4 s on 4 vCPUs (AMD EPYC).", "Our DFT code, HSE06 single point with band energies (3 atoms, 5×5×5 k-mesh, bands at 2 k-points): 8 s on 16 vCPUs (AMD EPYC).", "Our DFT code, r²SCAN single point with band energies (3 atoms, 7×7×7 k-mesh, bands at 4 k-points): 4 s on 4 vCPUs (AMD EPYC).", "Our DFT code, r²SCAN DFPT Γ-point phonons, permittivity and Born charges with their ground state (3 atoms, 6×6×6 k-mesh, further k-points of its own for the field's response): 9 s on 4 vCPUs (AMD EPYC).", "pydefect, finite-size charge corrections, 21 runs: 1 to 3 s each on 4 vCPUs, summing to 50 s.", "Its runs, timed or not, include those on the perfect crystal, and the semilocal search for the defect's structures."]}}